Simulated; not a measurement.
{"formula": "Au2UI8", "space_group": "P-1", "property": "altermagnetism and spin splitting", "method": {"name": "r²SCAN+rVV10", "program": "dft", "known_error": "Its classing of a given order agreed with a second analysis for all 137 antiferromagnets in our tests, so it is as sure as the calculated order and structure."}, "notes": ["These values belong to the calculated collinear order, which may well not be the real one, and another order would have others.", "The values leave out spin–orbit coupling.", "The remaining notes are on the crystal's structure and ground state.", "A partly filled 5f shell has several states in r²SCAN, and a calculation can end in one that is up to 0.1 eV per atom above the lowest, with another gap and another ranking of the magnetic orders.", "The moments on uranium are the spins alone, without the orbital moment, which opposes the spin and is usually as large or larger. The real moments on uranium, and their order, may be quite different, or they may vanish.", "r²SCAN puts the filled 5f levels of uranium too high and the empty ones too low, which can close a gap.", "The ground state's band edges weren't searched for again with spin–orbit coupling, so its gap with that may be too wide. The ground state's two gaps alone don't show whether spin–orbit coupling has inverted the bands.", "Without a U, r²SCAN+rVV10 can turn an insulating oxide or halide with moments into a metal.", "r²SCAN+rVV10 can give a metal moments that are too large, or that the real one lacks, and can choose the wrong order."], "caution": "The crystal's structure or ground state is in some doubt; see the notes after the results.", "structure": {"cell": {"a": 7.477, "b": 7.35, "c": 8.59, "alpha": 90.74, "beta": 105.84, "gamma": 109.79}, "sites": [["Au", "2i", 0.4171, 0.2997, 0.3259], ["U", "1a", 0, 0, 0], ["I", "2i", 0.2437, 0.9241, 0.8172], ["I", "2i", 0.2379, 0.4194, 1.0335], ["I", "2i", 0.2248, 0.4378, 0.5309], ["I", "2i", 0.2444, 0.913, 0.3078]], "relaxed_in": "r²SCAN+rVV10", "starting_structure": "a calculated one from the Alexandria database"}, "values": {"is_altermagnet": false, "largest_spin_moment_within_a_sphere_μB": 1.51}, "ground_state": {"method": "r²SCAN+rVV10", "program": "dft", "energy_above_hull_meV_per_atom": 39, "magnetic_order": "antiferromagnetic"}, "notes_on_the_results": {"notes": ["In the calculated order, spins are opposed in all of the U–U pairs at 7.35 Å and in all at 7.48 Å. The real crystal's pattern can be another.", "It isn't an altermagnet, since a translation takes one spin's atoms to the other's, which makes the two spins' bands the same at every k-point. None of the orders that were searched is one.", "The remaining notes are on the crystal's structure and ground state.", "The crystal's relaxation moved far from the starting structure."]}}